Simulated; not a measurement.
{"layers_of": "PF3", "formula": "PF3", "series": "Only the coverage changes.", "face": "Ni₂Al₃(10-11)", "about": "Part of a network of reactions for the thermal atomic layer deposition of Ni2Al3 on itself. The slab was cut from the crystal at rev-vdW-DF2's lattice (a = 4.023, c = 4.895 Å), and is 8.5 Å thick, with its lowest 56% of atoms held and Al outermost. In rev-vdW-DF2 it had the lowest surface energy of 27 endings of 9 low-index faces that aren't polar, each in its smallest cell, at chemical potentials midway between those of the film's equilibria with its two neighbouring solids. In rev-vdW-DF2's tests of this slab with Cl, CO and an adatom, a finer k-mesh than the energies' moved an energy of adsorption by up to 0.01 eV (0.9%), a wider cell (where the site was the same) by 0.01 eV (0.9%), and more held layers by 0.04 eV (2.9%), where the percentages are of those energies' mean size.", "method": "Plane-wave PAW DFT in our DFT code. rev-vdW-DF2 made the structures and vibrations, from starts that learned potentials proposed, and r²SCAN+rVV10, optB88-vdW and RPBE are single points on those structures. optB88-vdW is close kin to rev-vdW-DF2, so their agreement shows little. RPBE has no dispersion, so it binds large fragments too weakly, to the slab and to each other. A star marks what is adsorbed. Energies are electronic, with no zero-point energy unless they say so. PET-MAD ran with D3 dispersion. The slab is Al60Ni30, with its lowest 50 atoms held, in a cell of 1.21 nm² by 25 Å, with a dipole correction. Its k-mesh is 2×2 shifted for structures and 3×3 for energies, which are extrapolated from a Gaussian smearing of 0.2 eV. Each energy had a search for lower electronic states. rev-vdW-DF2's also tested for a magnet, and the other methods have spin only where it found one. Each layer is the lowest that was found with every copy whole and touching the slab, and with no atom of the slab over about 1.8 Å from its site. It has to repeat with the cell, so an order that doesn't fit is missed. Copies may not come within bonding distance, of about 1.25 single bonds, except by metal, Si or B atoms, or as bare P. Nothing here tests a layer against breaking up, or against a compound of the film.", "known_errors": ["Against 9 binding energies of H, O and small molecules on Ru, Rh and Ir, derived from measurements, the mean absolute error was 0.33 eV (29% of the mean size) in rev-vdW-DF2, 0.49 (43%) in r²SCAN+rVV10, 0.33 (29%) in optB88-vdW and 0.29 (25%) in RPBE. In rev-vdW-DF2, all of them were too strong. RPBE's error is mostly that of NH₃ and two alkanes, which it binds too weakly or not at all. In rev-vdW-DF2, 7 differences between them of over 0.2 eV (0.61 on average) were 25% off, and 100% had the right sign. So rev-vdW-DF2 missed our pass mark (0.2 eV and 25%, with differences under 50% off and 85% right in sign). Trends between faces are barely tested. No measured case had a halogen, a precursor or a large ligand, or was on Mo or a compound.", "Against the 7 densest layers seen in vacuum on Ru and Rh, the mean absolute error was 0.10 of a layer (17% of the mean size) in rev-vdW-DF2, 0.14 (23%) in r²SCAN+rVV10, 0.10 (17%) in optB88-vdW and 0.08 (14%) in RPBE. Ours end where one more molecule binds by under 30 kT, partly at assumed temperatures, and Cl's and Br's were 56% and 31% too dense in rev-vdW-DF2, though slow sticking may limit the measured ones. Against 2 measured falls of binding with coverage on Ru, the mean absolute error was 0.18 eV (41% of the mean size) in rev-vdW-DF2, 0.15 (34%) in r²SCAN+rVV10, 0.18 (40%) in optB88-vdW and 0.07 (16%) in RPBE. So rev-vdW-DF2 met our pass mark (20% in the layers, and 0.2 eV and 50% in the falls). No measured case was of a large ligand, or on Mo or a compound.", "For 42 random fragments and faces, a search twice as long from another seed differed by 0.010 eV a copy on average over 216 counts (4% of their mean change with coverage), and 0.24 at worst, where no atom of the slab had moved by over 0.8 Å. Where one had, it was 0.037 eV a copy on average over 69 counts (11% of their mean change with coverage), and 0.23 at worst.", "In 54 random cases with no spin in the narrower cells, VASP's r²SCAN+rVV10 gave the changes in a copy's mean energy with coverage within 0.011 eV of this program's on average (2.4% of their mean size), and 0.05 eV at worst."], "search": "At each count the learned potential PET-MAD began 64 to 96 relaxations, of ordered and random arrangements and of changes to the lowest. Another learned potential also ranked the lowest, with short anneals. DFT relaxed up to 5 of each count, and a lower one may exist.", "reaction": "PF3(g) → PF3*", "how_to_read": "A further copy's energy is the mean for those added since the row before. Structures have z from the clean slab's highest atom. Only the last listed copy vibrates, with everything else still, and it needn't be a typical one.", "clean_face_in_rev-vdW-DF2": {"sides_Å": [[11.72, 0.0], [-5.55, 10.32]], "repeats_of_its_smallest_cell": 5, "work_function_eV": 3.87, "highest_atoms_Å": "Ni -1.27 9.65 -1.27; Ni 0.83 1.39 -1.27; Ni 2.19 7.58 -1.27; Ni 5.64 5.52 -1.28; Ni 9.09 3.45 -1.27; Ni 6.43 2.92 -1.21; Ni 2.98 4.98 -1.21; Ni 9.88 0.86 -1.21; Ni -3.93 9.11 -1.21; Ni -0.48 7.05 -1.21; Al 5.34 1.11 0.00; Al 1.90 3.17 0.00; Al 3.25 9.36 0.00; Al 6.70 7.30 0.00; Al -1.56 5.23 0.00; Al 7.98 1.59 -0.06; Al 4.53 3.67 -0.06; Al 5.88 9.85 -0.06; Al -2.38 7.78 -0.06; Al 1.07 5.72 -0.06; Al 0.63 8.89 -0.01; Al 2.72 0.63 0.00; Al 4.08 6.82 0.00; Al 7.53 4.76 -0.01; Al -0.73 2.70 -0.01"}, "layers": [{"copies": 1, "per_nm²": 0.8, "each_further_copy_eV": {"r²SCAN+rVV10": -0.72, "optB88-vdW": -0.55, "RPBE": -0.11, "signs": "agree"}, "in_rev-vdW-DF2": {"copies_by_their_bonds": {"P to 1 Al": 1}, "bonds_to_the_slab_Å": {"P–Al": "2.44"}, "mean_bader_charge_e": -0.36, "work_function_eV": 3.98, "largest_move_of_a_slab_atom_Å": 0.04, "the_last_copy's_wavenumbers_cm-1": "26 29 31 107 120 140 313 323 454 777 797 819", "structure_Å": "F 4.57 5.28 3.07; P 3.93 6.56 2.38; F 4.59 7.65 3.32; F 2.51 6.51 3.08"}}, {"copies": 3, "per_nm²": 2.5, "each_further_copy_eV": {"rev-vdW-DF2": -2.01, "r²SCAN+rVV10": -2.13, "optB88-vdW": -2.14, "RPBE": -1.15, "range": "0.99 eV, 53% of their mean size (0.13 eV without RPBE)", "signs": "agree"}, "mean_of_all_copies_eV": {"rev-vdW-DF2": -1.52, "r²SCAN+rVV10": -1.66, "optB88-vdW": -1.61, "RPBE": -0.8}, "in_rev-vdW-DF2": {"copies_by_their_bonds": {"F to 1 Al (×2); P to 4 Al": 3}, "bonds_to_the_slab_Å": {"F–Al": "1.81 to 1.86", "P–Al": "2.48 to 2.98"}, "to_the_nearest_other_copy_Å": "2.93", "mean_bader_charge_e": -1.85, "work_function_eV": 5.04, "largest_move_of_a_slab_atom_Å": 0.49, "the_last_copy's_wavenumbers_cm-1": "65 132 150 165 178 189 231 286 312 398 456 749", "structure_Å": "F -5.06 7.27 1.76; P -3.35 6.29 1.73; F -1.70 5.29 1.79; F -3.46 6.14 3.33; F -0.91 2.47 1.81; P 0.88 1.46 1.92; F 2.60 0.38 1.82; F 0.75 1.25 3.51; F 5.46 1.01 1.79; P 7.12 0.03 1.73; F 8.80 -1.01 1.76; F 7.04 -0.14 3.33"}}, {"copies": 4, "per_nm²": 3.3, "each_further_copy_eV": {"rev-vdW-DF2": -1.53, "r²SCAN+rVV10": -1.52, "optB88-vdW": -1.71, "RPBE": -0.82, "range": "0.89 eV, 64% of their mean size (0.19 eV without RPBE)", "signs": "agree"}, "mean_of_all_copies_eV": {"rev-vdW-DF2": -1.52, "r²SCAN+rVV10": -1.62, "optB88-vdW": -1.64, "RPBE": -0.81}, "in_rev-vdW-DF2": {"copies_by_their_bonds": {"F to 1 Al (×2); P to 4 Al": 4}, "bonds_to_the_slab_Å": {"F–Al": "1.79 to 1.85", "P–Al": "2.51 to 2.92"}, "to_the_nearest_other_copy_Å": "2.72 to 3.00", "mean_bader_charge_e": -1.71, "work_function_eV": 5.42, "largest_move_of_a_slab_atom_Å": 0.44, "the_last_copy's_wavenumbers_cm-1": "45 103 129 140 166 184 220 274 310 427 465 772", "structure_Å": "F 5.43 1.08 1.73; P 7.09 0.10 1.65; F 8.74 -0.90 1.73; F 7.09 0.10 3.24; F -2.28 8.04 1.78; P -0.52 6.98 1.95; F -0.34 7.27 3.52; F 1.25 5.93 1.78; F 3.91 6.51 1.86; P 5.62 5.56 1.94; F 7.47 4.50 1.76; F 5.47 5.25 3.51; F -0.94 2.53 1.75; P 0.88 1.39 1.94; F 2.53 0.34 1.86; F 0.68 1.12 3.51"}}, {"copies": 5, "per_nm²": 4.1, "each_further_copy_eV": {"rev-vdW-DF2": -0.31, "r²SCAN+rVV10": -0.59, "optB88-vdW": -0.42, "RPBE": 0.61, "range": "1.20 eV, 249% of their mean size (0.28 eV without RPBE)", "signs": "differ, but only by RPBE's"}, "mean_of_all_copies_eV": {"rev-vdW-DF2": -1.28, "r²SCAN+rVV10": -1.42, "optB88-vdW": -1.39, "RPBE": -0.52}, "in_rev-vdW-DF2": {"copies_by_their_bonds": {"F to 1 Al (×2); P to 4 Al": 5}, "bonds_to_the_slab_Å": {"F–Al": "1.78 to 1.83", "P–Al": "2.64 to 2.76"}, "to_the_nearest_other_copy_Å": "2.82 to 2.83", "mean_bader_charge_e": -1.79, "work_function_eV": 5.54, "largest_move_of_a_slab_atom_Å": 0.27, "the_last_copy's_wavenumbers_cm-1": "33 112 146 148 165 177 221 275 277 439 484 748", "structure_Å": "F 6.04 -1.66 1.76; P 7.12 0.13 1.84; F 8.11 1.79 1.80; F 7.14 0.12 3.45; F -0.86 2.46 1.76; P 0.21 4.26 1.85; F 1.20 5.92 1.80; F 0.24 4.24 3.45; F 2.59 0.40 1.76; P 3.66 2.19 1.84; F 4.65 3.86 1.80; F 3.68 2.18 3.45; F -4.32 4.53 1.76; P -3.25 6.32 1.84; F -2.26 7.98 1.80; F -3.23 6.31 3.45; F 3.94 6.59 1.76; P 5.02 8.38 1.84; F 6.01 10.05 1.80; F 5.05 8.37 3.45"}}], "denser_layers": "With 6 copies PET-MAD's relaxations left no such layer: a copy broke up (27 starts); two copies came within bonding distance (5 starts). DFT didn't try that count. So the last row is where the search ended, and a real layer may saturate before or after it.", "lower_structures": ["In rev-vdW-DF2, with 1 in the cell, a start in which a copy broke up ended 3.54 eV a cell lower, so that layer is at best metastable.", "In rev-vdW-DF2, with 3 in the cell, a start in which a copy broke up ended 4.63 eV a cell lower, so that layer is at best metastable.", "In rev-vdW-DF2, with 4 in the cell, a start in which a copy broke up ended 0.24 eV a cell lower, so that layer is at best metastable."], "whether_the_methods_agree_on_further_copies": {"margin_eV": 0.05, "on_each_member's_sign": {"agree": 3, "disagree": 1}, "on_each_pair's_order": {"agree": 6, "disagree": 0}}, "at_equilibrium": {"about": "Which of these counts, or none, has the lowest free energy under 10 Pa of PF3 as an ideal gas. Every copy is given the last one's harmonic vibrations, or the nearest row's where that copy isn't bound as most are, with modes under 50 cm⁻¹ raised to that. The entropy of their arrangement is left out, so it's rough, and it says nothing of how fast the layer forms, or of whether it reacts instead.", "°C": [200, 300, 400], "copies": {"rev-vdW-DF2": [4, 4, 0], "r²SCAN+rVV10": [4, 4, 0], "optB88-vdW": [4, 4, 0], "RPBE": [0, 0, 0]}, "the_next_lowest_in_rev-vdW-DF2": ["3, at +0.44 eV a cell", "3, at +0.22 eV a cell", "4, at +0.65 eV a cell"]}, "notes_on_the_results": {"doubts": ["The layer of 2 has no energy. In DFT a copy broke up."]}, "run_times": ["a search for a fragment's layers with the learned potential PET-MAD (114 atoms): 1,986 s on 16 vCPUs (AMD EPYC).", "anneals by molecular dynamics, and relaxations with a learned potential, and not DFT, 5 runs (94 to 110 atoms): 85 to 134 s each on one shared H100.", "relaxations with a learned potential, and not DFT, 5 runs (94 to 110 atoms): 1 to 2 s each on one shared H100.", "rev-vdW-DF2 relaxation of a slab in our DFT code, 23 runs (90 to 110 atoms): 31 to 1,262 s each on 16 vCPUs (AMD EPYC, Intel Xeon).", "rev-vdW-DF2 single point on a slab in our DFT code, with a search for lower electronic states, 6 runs (90 to 110 atoms): 43 to 650 s each on 16 vCPUs (AMD EPYC, Intel Xeon).", "r²SCAN+rVV10 single point on a slab in our DFT code, with a search for lower electronic states, 5 runs (90 to 110 atoms): 135 to 213 s each on 16 vCPUs (AMD EPYC, Intel Xeon).", "optB88-vdW single point on a slab in our DFT code, with a search for lower electronic states, 5 runs (90 to 110 atoms): 32 to 88 s each on 16 vCPUs (AMD EPYC, Intel Xeon).", "RPBE single point on a slab in our DFT code, with a search for lower electronic states, 5 runs (90 to 110 atoms): 33 to 132 s each on 16 vCPUs (AMD EPYC, Intel Xeon).", "rev-vdW-DF2 force constants of an adsorbate by finite differences in our DFT code, 4 runs (94 to 110 atoms): 302 to 1,011 s each on 16 vCPUs (AMD EPYC, Intel Xeon)."]}